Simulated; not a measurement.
{"formula": "Pt2Cu5B", "space_group": "Pbam", "property": "Bader charges", "method": {"name": "r²SCAN, with Bader's analysis of the density", "program": "our DFT code", "known_error": "In our tests on over 100 crystals, our DFT code's and VASP's mean charges of an element differed by 0.01 e in the median, and by about 0.3 e at most, in perchlorates, where our DFT code's match a calculation with all the electrons."}, "notes": ["A Bader charge is not an oxidation state: in a salt it's usually smaller, and in an alloy it also counts how the atoms share the space.", "Our own script averages the atoms' charges, and gives any maximum of the density on a bond between two like atoms of a non-metal or metalloid to those atoms.", "Electrons between the atoms, as in an electride, count as an atom's unless the density has a maximum there.", "The values leave out spin–orbit coupling."], "structure": {"cell": {"a": 6.395, "b": 11.031, "c": 2.71}, "sites": [["Pt", "4g", 0.1845, 0.393, 0], ["Cu", "2b", 0, 0, 0.5], ["Cu", "4g", 0.2371, 0.6299, 0], ["Cu", "4h", 0.0214, 0.775, 0.5], ["B", "2d", 0, 0.5, 0.5]], "relaxed_in": "r²SCAN", "starting_structure": "a calculated one from the Alexandria database"}, "values": {"mean_charges_e": {"Pt": -0.6, "Cu": 0.17, "B": 0.35}, "mean_basin_volumes_Å3": {"Pt": 16.8, "Cu": 11.1, "B": 6.7}}, "ground_state": {"method": "r²SCAN", "program": "our DFT code", "energy_above_hull_meV_per_atom": 79, "magnetic_order": "none"}, "run_times": {"this_property": ["Our DFT code, r²SCAN single point with Bader charges (16 atoms, 468 k-points): 43 s on 16 vCPUs (Intel Xeon)."]}}